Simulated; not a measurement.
{"formula": "SrPt5Si3", "space_group": "Cmcm", "property": "band gap", "method": {"name": "HSE06, without phonons or spin–orbit coupling", "program": "dft", "known_error": "In our tests HSE06 closed several narrow gaps, of up to 0.3 eV, and an optical one of 0.75 eV. A zero can also be false where the real crystal has a lower symmetry."}, "values": {"band_gap_eV": 0.0, "band_gap_with_spin_orbit_eV": null}, "structure": {"cell": {"a": 3.958, "b": 12.5, "c": 12.677}, "sites": [["Sr", "4c", 0, 0.1553, 0.25], ["Pt", "4a", 0, 0, 0], ["Pt", "8f", 0, 0.2076, 0.5764], ["Pt", "8f", 0, 0.4473, 0.1441], ["Si", "4c", 0, 0.8843, 0.25], ["Si", "8f", 0, 0.3863, 0.539]], "relaxed_in": "r²SCAN", "starting_structure": "a calculated one from the Alexandria database"}, "ground_state": {"method": "r²SCAN", "program": "dft", "energy_above_hull_meV_per_atom": 10, "band_gap_eV": 0.0, "band_gap_with_spin_orbit_eV": 0.0, "magnetic_order": "none"}, "notes_on_the_results": {"notes": ["HSE06 with spin–orbit coupling wasn't run, since so plain a metal would have no gap with it either."]}, "run_times": {"this_property": ["HSE06 single point with band energies (18 atoms, 96 k-points, bands at 9 k-points): 73 s on 32 vCPUs (Intel Xeon)."]}}